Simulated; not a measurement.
{"formula": "NiPt2", "space_group": "P-3m1", "property": "Bader charges", "method": {"name": "r²SCAN, with Bader's analysis of the density", "program": "our DFT code", "known_error": "In our tests on over 100 crystals, our DFT code's and VASP's mean charges of an element differed by 0.01 e in the median, and by about 0.3 e at most, in perchlorates, where our DFT code's match a calculation with all the electrons."}, "notes": ["A Bader charge is not an oxidation state: in a salt it's usually smaller, and in an alloy it also counts how the atoms share the space.", "Our own script averages the atoms' charges, and gives any maximum of the density on a bond between two like atoms of a non-metal or metalloid to those atoms.", "Electrons between the atoms, as in an electride, count as an atom's unless the density has a maximum there.", "The values leave out spin–orbit coupling.", "The remaining notes are on the crystal's structure and ground state.", "r²SCAN can give a metal moments that are too large, or that the real one lacks, and can choose the wrong order."], "structure": {"cell": {"a": 2.737, "c": 6.532}, "sites": [["Ni", "1a", 0, 0, 0], ["Pt", "2d", "1/3", "2/3", 0.3139]], "relaxed_in": "r²SCAN", "starting_structure": "a calculated one from the Alexandria database"}, "values": {"mean_charges_e": {"Ni": 0.5, "Pt": -0.25}, "mean_basin_volumes_Å3": {"Ni": 10.3, "Pt": 16.1}}, "ground_state": {"method": "r²SCAN", "program": "our DFT code", "energy_above_hull_meV_per_atom": 0, "magnetic_order": "antiferromagnetic"}, "run_times": {"this_property": ["Our DFT code, r²SCAN single point with Bader charges (6 atoms, 972 k-points, spin-polarised): 49 s on 4 vCPUs (Intel Xeon)."]}}